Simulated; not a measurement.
{"formula": "HgPdF4", "space_group": "P2_1/c", "property": "effective masses", "method": {"name": "r²SCAN without spin–orbit coupling or phonons, as the bare bands' conductivity masses, averaged over each edge's carriers at 300 K", "program": "The DFT code and BoltzTraP2 26.3.1", "known_error": "We have no test on magnets or on bands as narrow as its holes', whose masses depend strongly on the functional, and whose real carriers often hop as small polarons."}, "notes": ["A carrier's mass is the harmonic mean over directions.", "The distance to the next band is the least at one k-point, among the states within 0.1 eV of the edge.", "Spin–orbit coupling on its heavy atoms can change the masses markedly.", "The moments are held in their order, which a real crystal may have lost at 300 K. Another order, even of nearly the same energy, can halve or double a heavy mass.", "The remaining notes are on the crystal's structure and ground state.", "With spin–orbit coupling a gap in r²SCAN is usually too narrow, so it needn't be nearer the real one than the gap without.", "r²SCAN can choose the wrong magnetic order, or give one to a crystal that really has none."], "caution": "Some of these results are doubtful; see the notes after them.", "values": {"electron_mass_mₑ": 0.55, "electron_masses_by_direction_mₑ": {"along b": 0.51, "at 18° from [10−1]": 0.53, "at 19° from [101]": 0.62}, "electron_density_of_states_mass_mₑ": 0.55, "effective_density_of_conduction_states_at_300_K_per_cm3": 1e+19, "conduction_bottom_at": "Γ", "distance_to_the_next_conduction_band_of_its_spin_eV": 1.12, "hole_mass_mₑ": 3.3, "hole_masses_by_direction_mₑ": {"at 5° from [10−1]": 2.3, "along b": 4.1, "at 4° from [101]": 4.1}, "hole_density_of_states_mass_mₑ": 4.1, "effective_density_of_valence_states_at_300_K_per_cm3": 2.1e+20, "valence_top_at": "Γ", "distance_to_the_next_valence_band_of_its_spin_eV": 0.0}, "structure": {"cell": {"a": 5.493, "b": 5.458, "c": 5.58, "beta": 92.07}, "sites": [["Hg", "2a", 0, 0, 0], ["Pd", "2d", 0.5, 0, 0.5], ["F", "4e", 0.1673, 0.1689, 0.3652], ["F", "4e", 0.3429, 0.6891, 0.3009]], "relaxed_in": "r²SCAN", "starting_structure": "a calculated one from the Materials Project"}, "ground_state": {"method": "r²SCAN", "program": "dft", "energy_above_hull_meV_per_atom": 14, "magnetic_order": "antiferromagnetic"}, "notes_on_the_results": {"notes": ["The gap of these bands, 1.06 eV, is well under HSE06's, 2.51, so their edges may be other states than the real ones, or have other shapes.", "The remaining notes are on the crystal's structure and ground state.", "Without a U, the gap in r²SCAN of a compound with moments on an open d shell can be several times too narrow."]}, "run_times": {"this_property": ["r²SCAN single point with band energies, 5 runs (12 atoms, 250 k-points, spin-polarised): from 23 s (bands at 320 k-points) to 55 s (bands at 284 k-points) on 16 vCPUs (Intel Xeon), summing to 3.2 min.", "BoltzTraP2, band interpolation and Boltzmann transport (12 atoms, 6 bands, 697 irreducible k-points): 11 s on 4 vCPUs (AMD EPYC).", "Together these used 52 vCPU-minutes."]}}